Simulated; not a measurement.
{"formula": "CoGeIrO6", "space_group": "P-31c", "property": "refractive index and optical absorption", "method": {"name": "r²SCAN+U by independent particles, moved to HSE06's gap, without excitons, local fields, phonons or spin–orbit coupling", "program": "dft", "known_error": "We have no test on magnets, and in our tests on 54 other crystals with direct gaps over 1.2 eV, it missed the refractive index measured below the gap by 3% on average."}, "notes": ["Spin–orbit coupling, which is left out, may change the gap and this spectrum.", "The onsets share the error of HSE06's gap. In our tests on 44 magnetic insulators of 3d metals, HSE06 missed the measured gap, mostly an edge of absorption, by 0.7 eV on average, and was usually too wide.", "The remaining notes are on the crystal's structure and ground state.", "The magnetic orders were compared without spin–orbit coupling, which is strong on Ir, and can change which is lowest.", "r²SCAN+U can choose the wrong magnetic order, or give one to a crystal that really has none."], "caution": "Some of these results are doubtful; see the notes after them.", "values": {"refractive_index_at_long_wavelengths": 3.14, "electronic_permittivity": 9.83, "refractive_index_at_589_nm": 3.52, "refractive_index_at_589_nm_by_polarisation": {"across c": 3.53, "along c": 3.59}, "birefringence_at_long_wavelengths": 0.497, "birefringence_at_589_nm": 0.103, "abbe_number": null, "onset_of_direct_absorption_at_1_per_μm_eV": 1.29, "onset_above_band_gap_eV": 0.12, "onset_of_direct_absorption_at_10_per_μm_eV": 1.58, "direct_absorption_at_589_nm_per_μm": 49, "efficiency_of_an_ideal_solar_cell_0.5_μm_thick_by_direct_absorption_percent": 28.9}, "structure": {"cell": {"a": 4.986, "c": 8.716}, "sites": [["Co", "2b", 0, 0, 0], ["Ge", "2c", "1/3", "2/3", 0.25], ["Ir", "2d", "2/3", "1/3", 0.25], ["O", "12i", 0.0059, 0.3561, 0.1329]], "relaxed_in": "r²SCAN+U (U = 2.3 eV on Co)", "starting_structure": "a calculated one from the Alexandria database"}, "ground_state": {"method": "r²SCAN+U", "program": "dft", "energy_above_hull_meV_per_atom": 89, "magnetic_order": "antiferromagnetic", "kind_of_order_is_decided_in_this_method": false}, "notes_on_the_results": {"notes": ["Every transition is moved up by 0.92 eV, which makes the least direct gap 1.29 eV, as in HSE06. The band gap in HSE06 is 1.17 eV, and without phonons nothing is absorbed between the two.", "The transition across r²SCAN+U's least direct gap is weak: its Kane energy 2|p|²/m is 0.03 eV, as a mean over polarisations (0.05 across c and 0.00 along c). No transition at that point up to 3.0 eV higher has a mean Kane energy of 1 eV.", "Some polarisation reaches 1 per μm at 1.29 eV, and at 1.37 eV all of them do, a spread of 0.09 eV. By axis, it is first reached at 1.29 eV across c and 1.31 eV along c.", "Up to 8 eV, the mean ε₂, smoothed by 0.1 eV, has a peak of 16 at 2.1 eV.", "Light of 589 nm lies above the direct gap, so the index there is the real part of a complex one, which we haven't tested and which can change fast with the wavelength. The mean index doesn't rise from 656 nm to 486, where it is 4.02 and 2.10, so it has no Abbe number.", "Sunlight (AM1.5G) offers 41.3 mA/cm² above the band gap of 1.17 eV, of which a film 500 nm thick on a mirror, with no reflection at its front, absorbs 35.9 by direct transitions. With only the radiative loss of a perfect absorber with that gap, a film's efficiency would be 28.9%. That is as uncertain as the absorption near the edge.", "The shift exceeds the gap that it corrects, so the strength of the absorption near the edge is uncertain. Where that absorption is strong, the index is uncertain too, even at long wavelengths. In a magnet one shift for all transitions is crude, and those within an ion's own shell, which colour many such crystals, are missing. Its magnetic order, with its orbitals, has less symmetry than the given structure, and so adds to any difference between polarisations. Domains, or warmth, would average that part out. If p, d or f levels of Ir form a band edge, spin–orbit coupling mixes them, which can brighten a weak or forbidden transition, though not one that parity forbids, and can shrink the spread between polarisations.", "The order of its spins splits polarisations that the given structure makes alike, so the spread of the onsets is unsure, and the birefringence may owe something to that order.", "HSE06 can hold up moments and open a false gap in a compound of a 4d or 5d metal that is really a metal, as many ruthenates and molybdates are.", "The remaining notes are on the crystal's structure and ground state.", "The magnetic order is undecided, since the states that were compared may fill their orbitals differently.", "In its magnetic order, a distortion strains the crystal by up to 0.3%, which is averaged out in the structure that is given.", "The ground state's band edges weren't searched for again with spin–orbit coupling, so its gap with that may be too wide.", "The crystal has moments on Ir, which has no U, and in our tests on such compounds so narrow a gap in r²SCAN+U was typically a seventh of HSE06's."]}, "run_times": {"this_property": ["HSE06 single point with band energies (36 atoms, 20 k-points, bands at 7 k-points, spin-polarised): 2.0 min on 16 vCPUs (AMD EPYC).", "r²SCAN+U single point with independent-particle optics (36 atoms, 160 k-points, 298 bands, k·p interpolation between the k-points, spin-polarised): 4.4 min on 16 vCPUs (AMD EPYC).", "r²SCAN+U single point with independent-particle optics (36 atoms, 160 k-points, 1 k-point for the optics, 81 empty bands, spin-polarised): 2.0 min on 16 vCPUs (AMD EPYC).", "Together these used 2.2 vCPU-hours."]}}